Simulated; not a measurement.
{"formula": "Sr4As2O", "space_group": "I4/mmm", "property": "point defect", "of": {"defect": "interstitial H"}, "method": {"name": "DD-RSH-CAM supercell at one k-point, with the atoms held where r²SCAN+rVV10 left them after a search in PBEsol, and corrected for its size", "program": "VASP 6.6.1, with our DFT code for the band gap and the permittivities, and pydefect 0.10.1 for the correction", "known_error": "Hydrogen's levels were 0.13 eV from measured ones on average in eight semiconductors."}, "notes": ["Charges from +1 to −1 were calculated, in a supercell of 56 atoms whose images lie 9.7 Å apart. There, at one mean-value k-point, away from Γ, VASP relaxed eleven defect structures with PBEsol, and then, with r²SCAN+rVV10, the best at each charge that the defect held. A relaxation stops, often at its first step in the second functional, once it is predicted to gain under 4 meV more in the first or 8 meV in the second, and that gain is counted. One that runs out of steps may have up to 50 meV left. The size correction (after Kumagai and Oba) uses a static permittivity of 25 to 44 by axis.", "VASP then ran DD-RSH-CAM on four of the defect's structures and on the perfect cell, with the atoms held. Those are the states that were stable in r²SCAN or might become so, and the hybrid hasn't tested any other charge. The valence-band top is the perfect cell's highest level, moved by r²SCAN's step from its k-point to the true top, and the gap of 2.1 eV is DD-RSH-CAM's by our DFT code. DD-RSH-CAM's share of exact exchange falls from 100% at short range to 15% at long range, which is the inverse of the crystal's electronic permittivity, and is half way between at 0.4 Å.", "Only its likeliest places were calculated, so a lower one may have been missed. Only the nearest neighbours are listed, so longer bonds may be left out.", "In our tests on nine oxides of Zn, Cd or main-group metals, DD-RSH-CAM's gap was always wider than the measured one, by 0.7 eV on average. So this gap may be too wide, and levels may lie nearer one edge or both than is given.", "The remaining notes are on the crystal's structure and ground state.", "The gap in r²SCAN+rVV10 is typically 20 to 30% too narrow, by our tests."], "structure": {"cell": {"a": 4.827, "c": 16.284}, "sites": [["Sr", "4c", 0, 0.5, 0], ["Sr", "4e", 0, 0, 0.1731], ["As", "4e", 0, 0, 0.364], ["O", "2a", 0, 0, 0]], "relaxed_in": "r²SCAN+rVV10", "starting_structure": "a calculated one from the Materials Project"}, "values": {"host_band_gap_eV": 2.07, "stable_charges": [1, -1], "transition_levels": [{"charges": "+1/-1", "above_valence_band_eV": 1.12, "below_conduction_band_eV": 0.95}]}, "ground_state": {"method": "r²SCAN+rVV10", "program": "our DFT code", "energy_above_hull_meV_per_atom": 0, "magnetic_order": "none"}, "notes_on_the_results": {"notes": ["As the Fermi level rises through the gap, the defect's charge goes from +1 to −1. (+1/−1) lies 1.12 eV above the valence-band top and 0.95 eV below the conduction-band bottom. It takes more than one electron at once (negative U), and there the charge 0 lies 0.71 eV higher.", "Counting from the valence-band top, the study from r²SCAN+rVV10's energies, in HSE06's gap of 1.8 eV, has (+1/−1) at 0.87 eV. That puts (+1/−1) 0.96 eV below HSE06's conduction-band bottom.", "At a charge of +1, it has 1 As at 1.54 Å. At a charge of −1, it has 4 Sr at 2.43 to 2.46 Å."]}, "run_times": {"this_property": ["Our DFT code, r²SCAN DFPT permittivity and Born charges with their ground state (7 atoms, 72 k-points, further k-points of its own for the field's response): 35 s on 4 vCPUs (AMD EPYC).", "Our DFT code, RPA@r²SCAN dielectric matrix at one q-point with its ground state (7 atoms, 9 k-points, 791 empty bands, 150 eV screening cutoff): 12 s on 16 vCPUs (AMD EPYC).", "Our DFT code, DD-RSH-CAM single point (7 atoms, 75 k-points): 25 s on 16 vCPUs (AMD EPYC).", "Our DFT code, DD-RSH-CAM's screened stand-in single point with band energies (7 atoms, 75 k-points, bands at 1 k-point): 36 s on 16 vCPUs (AMD EPYC).", "Our DFT code, r²SCAN single point, 2 runs (7 atoms): 6 s (75 k-points) and 7 s (243 k-points) on 4 vCPUs (AMD EPYC).", "Our DFT code, r²SCAN single point with band energies, 2 runs (7 atoms, 75 k-points): 6 s (bands at 6 k-points) and 13 s (bands at 39 k-points) on 4 vCPUs (AMD EPYC).", "Our DFT code, HSE06 single point with band energies (7 atoms, 75 k-points, bands at 1 k-point): 24 s on 16 vCPUs (AMD EPYC).", "Our DFT code, r²SCAN single point with band energies (7 atoms, 147 k-points, bands at 4 k-points): 8 s on 4 vCPUs (AMD EPYC).", "Our DFT code, r²SCAN DFPT Γ-point phonons, permittivity and Born charges with their ground state (7 atoms, 72 k-points, further k-points of its own for the field's response): 18 s on 16 vCPUs (AMD EPYC).", "Our DFT code, r²SCAN DFPT Γ-point phonons with their ground state (7 atoms, 392 k-points): 32 s on 16 vCPUs (AMD EPYC).", "pydefect, finite-size charge corrections, 17 runs: 2 to 6 s each on 4 vCPUs (AMD EPYC), summing to 52 s.", "Its runs, timed or not, include those on the perfect crystal, and the semilocal search for the defect's structures."]}}